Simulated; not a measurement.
{"formula": "Ca2Ag2Ga", "space_group": "C2/m", "property": "plasma frequency and Fermi velocity", "method": {"name": "r²SCAN", "program": "The DFT code and BoltzTraP2 26.3.1", "known_error": "In our tests on 28 metals, its plasma frequencies missed the measured ones by 13% in the median and were mostly too high, most of all in the magnets Fe and FeSn, at 1.7 and 2.6 times the measured."}, "notes": ["BoltzTraP2 interpolated the bands from 5408 irreducible k-points. The sums over the Fermi surface are at 300 K, without spin–orbit coupling. The plasma frequency is Drude's, unscreened. All electrons are taken to have one mean free path λ, which isn't calculated. Correlations that make electrons heavier are left out."], "caution": "The crystal's structure or ground state is in some doubt; see the notes after the results.", "values": {"plasma_frequency_eV": 3.42, "rms_fermi_velocity_1e5_m_per_s": 4.27, "resistivity_times_mean_free_path_1e-16_ohm_m2": 19.6, "lowest_plasma_frequency_eV": 2.54, "highest_plasma_frequency_eV": 3.9, "resistivity_times_mean_free_path_along_best_axis_1e-16_ohm_m2": 16.0, "resistivity_times_mean_free_path_along_worst_axis_1e-16_ohm_m2": 31.2}, "structure": {"cell": {"a": 10.887, "b": 4.542, "c": 11.052, "beta": 117.41}, "sites": [["Ca", "4i", 0.0112, 0, 0.3379], ["Ca", "4i", 0.1946, 0, 0.1142], ["Ag", "4i", 0.3508, 0, 0.4386], ["Ag", "4i", 0.4879, 0, 0.119], ["Ga", "4i", 0.2777, 0, 0.6493]], "relaxed_in": "r²SCAN", "starting_structure": "a calculated one from the Alexandria database"}, "ground_state": {"method": "r²SCAN", "program": "dft", "energy_above_hull_meV_per_atom": 47, "magnetic_order": "none"}, "notes_on_the_results": {"notes": ["The plasma frequency is 3.90 eV along b, 3.67 at 9° from [101] and 2.54 at 10° from [10−1], with a root mean square of 3.42. On their own k-mesh, these sums have 0.60 states per eV and atom at the Fermi level.", "The resistivity times λ is 16.0 × 10⁻¹⁶ Ω m² along b, 17.1 at 6° from [101] and 31.2 at 7° from [10−1], with a harmonic mean of 19.6.", "The remaining notes are on the crystal's structure and ground state.", "Another structure of this formula, one built by analogy with a form of Ca₂Cu₂Ga, in space group Immm, lies 22 meV per atom below the crystal."]}, "run_times": {"this_property": ["r²SCAN single point with band energies, 14 runs (10 atoms, 240 k-points): from 15 s (bands at 86 k-points) to 71 s (bands at 1,082 k-points) on 16 vCPUs, summing to 7.8 min.", "BoltzTraP2, band interpolation and Boltzmann transport, 4 runs (10 atoms, 7 bands): from 3 s (86 irreducible k-points) to 14 s (1,876 irreducible k-points) on 4 vCPUs (Intel Xeon), summing to 27 s.", "BoltzTraP2, band interpolation and Boltzmann transport (10 atoms, 7 bands, 5,408 irreducible k-points): 3.0 min on 32 vCPUs (AMD EPYC).", "Together these used 3.7 vCPU-hours."]}}